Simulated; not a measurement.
{"material": "amorphous Zr₆₀Ba₄₀ oxide", "nominal_atomic_percent": {"Ba": 15.38, "O": 61.54, "Zr": 23.08}, "how_its_cells_were_made": "The learned potential PET-MAD-S 1.6 cooled 6 melts of about 100 atoms (starting temperature 4200 to 4400 K) at 91 to 97 K/ps, with its pressure corrected to DFT's, to 45% of their starting temperature, and then to 300 K in a few ps. VASP, in r²SCAN+rVV10 without spin, then relaxed each glass's atoms and volume at 0 K. Springs kept the hot anions from pairing. So fast a quench leaves more disorder than a real glass has, and the composition may really crystallise or unmix.", "cell": "Number 3 of 6. One cell's values scatter about the glass's.", "atoms_in_the_cell": {"Ba": 15, "O": 61, "Zr": 23}, "structure": {"method": "A learned potential's quench, last relaxed in r²SCAN+rVV10 by our DFT code.", "cubic_cell_side_angstrom": 11.594, "positions_angstrom": {"Ba": [[8.66, 7.24, 9.99], [0.27, 8.4, 8.34], [10.61, 8.04, 2.53], [6.78, 9.4, 7.48], [0.26, 0.58, 7.98], [10.02, 10.29, 5.58], [3.71, 0.21, 9.06], [10.24, 4.01, 9.05], [7.76, 2.4, 0.51], [6.36, 4.61, 7.29], [4.08, 7.22, 9.33], [2.57, 3.51, 7.61], [10.99, 0.69, 2.5], [5.11, 1.03, 5.26], [9.71, 10.98, 10.63]], "O": [[11.31, 9.7, 0.7], [4.6, 2.47, 2.57], [6.34, 6.48, 10.53], [3.97, 3.39, 5.12], [9.08, 4.22, 5.03], [2.13, 7.06, 3.96], [2.59, 5.05, 9.93], [9.25, 10.08, 3.17], [1.66, 4.6, 5.21], [2.9, 0.92, 3.37], [1.83, 7.9, 10.76], [4.86, 8.78, 11.39], [4.07, 5.61, 7.06], [4.76, 7.49, 2.62], [10.95, 1.36, 11.52], [5.09, 10.88, 2.16], [8.53, 6.83, 4.17], [9.12, 11.47, 7.84], [9.31, 8.29, 7.57], [8.25, 2.23, 9.58], [7.07, 8.81, 1.26], [2.64, 8.92, 1.89], [1.6, 1.96, 9.55], [11.16, 5.28, 3.68], [0.96, 6.17, 1.35], [3.96, 6.09, 0.47], [1.91, 7.25, 6.66], [9.77, 3.2, 2.5], [3.29, 2.59, 0.17], [4.91, 3.46, 9.26], [7.24, 3.51, 3.15], [3.5, 10.33, 4.8], [7.35, 9.8, 9.97], [1.15, 2.96, 2.03], [7.35, 2.29, 6.32], [5.1, 0.39, 11.36], [3.39, 4.94, 2.96], [7.06, 7.14, 6.2], [8.58, 5.63, 8.01], [7.42, 0.63, 3.84], [0.22, 4.08, 11.35], [4.41, 7.8, 5.15], [11.48, 2.93, 7.19], [10.08, 1.66, 5.02], [6.31, 9.32, 4.02], [1.03, 2.09, 4.69], [5.79, 4.07, 0.68], [6.84, 6.03, 2.33], [0.4, 10.8, 4.15], [4.07, 9.32, 7.86], [7.76, 11.41, 0.88], [2.13, 0.2, 0.62], [1.38, 10.13, 6.56], [10.76, 7.85, 5.27], [11.15, 6.38, 9.77], [0.98, 10.44, 9.85], [10.93, 5.47, 6.49], [9.63, 5.67, 1.39], [5.99, 0.26, 7.78], [2.72, 0.95, 6.7], [5.57, 5.41, 4.55]], "Zr": [[8.67, 5.11, 3.08], [11.3, 4.4, 1.8], [4.26, 4.12, 10.92], [9.14, 6.7, 6.37], [4.24, 9.38, 3.18], [0.58, 6.47, 5.23], [7.46, 10.52, 2.72], [3.02, 8.92, 6.28], [5.43, 4.32, 2.66], [1.88, 0.11, 5.01], [1.17, 2.14, 11.42], [2.59, 3.02, 3.69], [6.45, 7.24, 4.27], [11.17, 3.51, 5.39], [2.79, 6.81, 2.03], [6.22, 10.26, 11.5], [7.7, 1.2, 8.01], [8.32, 2.34, 4.55], [1.1, 5.98, 10.86], [5.85, 7.17, 0.71], [3.62, 5.74, 5.2], [3.92, 0.93, 1.37], [1.51, 9.79, 0.05]]}}, "density": {"method": "The volume that VASP's r²SCAN+rVV10 gave after the learned potential's quench.", "known_error": "It was 4% from the measured density (root mean square) in 45 oxide glasses and dense films.", "g_per_cm3": 5.47}, "thermal_conductivity": {"method": "Calculated by the harmonic theory of Allen and Feldman, in r²SCAN+rVV10 without spin, by our plane-wave PAW DFT code. That relaxed the cell's atoms again at its volume, to 0.003 eV/Å, and found its force constants by perturbation theory, at 500 eV and Γ. They were interpolated to 4×4×4 wavevectors, with the long-ranged forces of the Born charges. A mode's diffusivity sums its couplings to the others by the heat flux, and we gave that sum's delta function a Gaussian's standard deviation of 0.93 meV, which is four spacings of the lower half of the modes. The modes have Bose–Einstein statistics, and the structure is frozen at every temperature. Anharmonicity, the long free paths of sound waves, any electrons' heat and a film's interfaces are left out.", "known_error": "It usually reads low, and it failed its check on films. For about 55 bulk oxide glasses at room temperature, it gave a median 0.8 of the measured value, and 0.65 to 1.1 for eight in ten. About a quarter of those were measured as diffusivities, which we multiplied by our own heat capacities. For 19 oxide and nitride films the median was 0.8 too, but that range was 0.5 to 1.6, and it predicted the changes between one laboratory's films no better than assuming none. In–Zn and In–Ga–Zn oxides read 0.45 to 0.75, and no oxide of Hf or Zr could be checked. Other temperatures are nearly unchecked, and the cold values can be much lower still, as Si₃N₄'s was at 100 K.", "at_300_k_w_per_m_k": 0.681, "along_x_y_and_z_at_300_k_w_per_m_k": [0.723, 0.749, 0.571], "by_temperature_w_per_m_k": {"100 K": 0.375, "150 K": 0.498, "200 K": 0.583, "250 K": 0.641, "300 K": 0.681, "400 K": 0.729, "500 K": 0.755, "600 K": 0.77}}, "dielectric_response": {"method": "Perturbation theory in r²SCAN+rVV10 by our DFT code, on a shifted 2×2×2 mesh, with the ions' part from the harmonic modes at Γ. One soft mode can dominate that part in a cell.", "known_error": "These weren't themselves checked against measurements. In 356 oxide cells both constants were a median 2% above those of a method in VASP, whose static constant erred by about 25% against measured oxides. That one was 1.6 to 1.8 times too high for five of nine films with much La or Zr, and only 0.4 to 0.6 of the four highest measured constants, those of Nb₂O₅, SrTa₂O₆, LaLuO₃ and a bismuth borate.", "electronic_dielectric_constant": 4.04, "static_dielectric_constant": 20.0, "mean_born_charges_e": {"Ba": 2.82, "O": -2.47, "Zr": 4.72}}, "run_times": ["r²SCAN+rVV10 relaxation, perturbation theory with a field and Allen–Feldman sums in our DFT code (99 atoms): 681 s on 16 vCPUs (AMD EPYC)."]}